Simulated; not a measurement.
{"formula": "AcAsO", "space_group": "Cmcm", "property": "band gap", "method": {"name": "HSE06, without phonons or spin–orbit coupling", "program": "dft", "known_error": "In our tests HSE06 closed several narrow gaps, of up to 0.3 eV, and an optical one of 0.75 eV. A zero can also be false where the real crystal has a lower symmetry."}, "notes": ["The calculation keeps the crystal's symmetry, so it could miss a gap that needs orbitals or charges to order, or atoms to pair."], "structure": {"cell": {"a": 4.307, "b": 14.428, "c": 4.285}, "sites": [["Ac", "4c", 0, 0.1634, 0.25], ["As", "4c", 0, 0.458, 0.25], ["O", "4c", 0, 0.7473, 0.25]], "relaxed_in": "r²SCAN", "starting_structure": "a calculated one from the Alexandria database"}, "values": {"band_gap_eV": 0.0, "band_gap_with_spin_orbit_eV": null}, "ground_state": {"method": "r²SCAN", "program": "dft", "energy_above_hull_meV_per_atom": 0, "band_gap_eV": 0.0, "band_gap_with_spin_orbit_eV": 0.0, "magnetic_order": "none"}, "notes_on_the_results": {"notes": ["HSE06 with spin–orbit coupling gave no result."]}, "run_times": {"this_property": ["HSE06 single point with band energies (6 atoms, 189 k-points, bands at 10 k-points): 32 s on 16 vCPUs (Intel Xeon).", "r²SCAN+SOC single point with band energies (6 atoms, 224 k-points, with a search for the band edges over many further k-points): 1.8 min on 16 vCPUs (Intel Xeon).", "HSE06+SOC single point with band energies, unfinished (6 atoms, 189 k-points, bands at 4 k-points): 10 h on 32 vCPUs (Intel Xeon).", "Together these used 321 vCPU-hours."]}}